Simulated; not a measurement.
{"formula": "NbCoRhZn", "space_group": "F-43m", "property": "magnetic ordering temperature, exchange couplings and magnons", "method": {"name": "r²SCAN linear response, with a classical Monte Carlo", "program": "The DFT code and UppASD 6.0.2"}, "notes": ["The spins are turned slightly, with all the electrons free to relax, and the energy is mapped on E = −Σ J e·e over pairs of unit vectors, so a positive J favours parallel spins.", "The Curie–Weiss temperature is much rougher than an ordering temperature, and can have the wrong sign where couplings compete.", "A coupling's neighbours are the number of such pairs that an atom of its first site has, on average.", "The remaining notes are on the crystal's structure and ground state.", "r²SCAN puts the magnetic metals Cr, Fe and Co too low in energy beside many of their compounds, so one that has been made can seem unstable, most of all where that element is among its competing phases.", "r²SCAN can give a metal moments that are too large, or that the real one lacks, and can choose the wrong order."], "caution": "Some of these results are doubtful; see the notes after them.", "structure": {"cell": {"a": 6.066}, "sites": [["Nb", "4a", 0, 0, 0], ["Co", "4c", 0.25, 0.25, 0.25], ["Rh", "4d", 0.75, 0.75, 0.75], ["Zn", "4b", 0.5, 0.5, 0.5]], "relaxed_in": "r²SCAN", "starting_structure": "a calculated one from the Alexandria database"}, "values": {"neel_temperature_K": 453, "mean_field_temperature_K": 616, "curie_weiss_temperature_K": -69, "model_keeps_the_order": true, "magnon_bandwidth_meV": 417, "fastest_magnon_speed_km_per_s": 98, "mean_spins_with_what_they_induce_μB": {"Co": 1.3}, "chief_couplings": [{"pair": "Co–Co", "distance_Å": 4.29, "neighbours": 12, "spins": "67% opposed", "J_meV": -10.3}, {"pair": "Co–Co", "distance_Å": 6.07, "neighbours": 6, "spins": "parallel", "J_meV": 18.8}, {"pair": "Co–Co", "distance_Å": 7.43, "neighbours": 24, "spins": "67% opposed", "J_meV": -0.6}]}, "ground_state": {"method": "r²SCAN", "program": "dft", "energy_above_hull_meV_per_atom": 25, "magnetic_order": "antiferromagnetic"}, "notes_on_the_results": {"notes": ["In this calculation it is a metal. The moment on Rh (0.12 μB) counts as induced, and not as a spin. Induced moments are by Hirshfeld's partitioning.", "All of one atom's couplings add up to: Co +159 meV. In such a sum each counts as positive where it favours this order. The model fades them out between 12 and 24 Å, and each sum is of the faded ones, though the chief couplings are given whole. In the model, parallel spins lie 89 meV per spin above this order, with the structure held.", "In the model this order is stable against every small turn, so no spiral, canting or other order lies lower. But the DFT code, with all the couplings that its k-mesh gives and none faded out, warned that the order is unstable. So it is doubtful that the order holds, though the model keeps it.", "The magnons are from linear spin-wave theory without anisotropy. The higher magnons would be broadened by the electrons' spin flips.", "The response is on a k-mesh of 864 points, with a smearing of 0.1 eV.", "A metal's distant couplings converge slowly. In our test on 142 metals of up to 16 atoms, by the force theorem, a k-mesh 1.5 times as fine, with the couplings faded out by 36 Å, changed the mean-field temperature by a median 1%. It changed those stiffnesses and magnon speeds that we would give as values by a median 3%, and one in ten by over 14%, and it reversed the order's stability against small turns in 9 of the metals.", "The remaining notes are on the crystal's structure and ground state.", "The crystal's relaxation moved far from the starting structure.", "The crystal's relaxation began in space group I-4m2 with 4 atoms in the primitive cell, and ended within 0.03 Å of the higher symmetry of space group F-43m."]}, "run_times": {"this_property": ["r²SCAN single point (8 atoms, 150 k-points, spin-polarised, light settings): 11 s on 4 vCPUs (AMD EPYC).", "r²SCAN single point with exchange couplings (8 atoms, 864 k-points, spin-polarised): 7.0 min on 8 vCPUs (Intel Xeon).", "UppASD, classical Heisenberg Monte Carlo temperature scan with the model's ground state and spin waves (2 spins and 1,054 couplings per cell, supercells of some thousands of spins): 5.7 min on 2 vCPUs (Intel Xeon).", "Together these used 68 vCPU-minutes."]}}